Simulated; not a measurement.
{"subject": "a clean grain boundary", "material": "Ir (fcc)", "boundary": "Σ43 (335)[1-10] symmetric tilt boundary", "method": "Plane-wave PAW DFT in our DFT code, at 0 K, without vibrations or spin–orbit coupling. The cell is a periodic bicrystal of 40 atoms, with two equivalent boundaries about 12 Å apart. r²SCAN relaxed its atoms (to 0.01 eV/Å, from a shaken start in place of the program's test for saddles) and its third vector, with the other two held at r²SCAN's bulk lattice. The boundary's energy is the bicrystal's excess over the perfect crystal, on the same k-points in the plane. The work of separation is the energy to part one boundary into two faces in the same repeat, so it has no plastic work and no larger reconstruction. The faces are as the cut leaves them, and may keep part of the boundary. r²SCAN relaxed the faces on a coarser mesh, and their energy is on the bicrystal's. The values in PBEsol and RPBE are single points on r²SCAN's structures, scaled evenly to each method's own bulk volume. The bicrystal's mesh has 144 k-points, a Gaussian smearing of 0.15 eV is extrapolated to none, and the smooth cutoff's middle is 570 eV in r²SCAN, 450 eV in PBEsol and 450 eV in RPBE. The search for lower electronic states was on for these energies.", "search": "Potentials only proposed the structures. 11,054 trials, many with annealing, varied the grains' slide and the boundary's number of atoms, in repeats of up to 3 coincidence cells. Most ran on the learned potential NEP89, and the learned potential PET-MAD ranked the best. The first two searches, which were independent, ended on the same energy. r²SCAN relaxed 3 candidates, and this is the lowest that ended soundly, or the simplest within 0.003 J/m² plus 0.7% of it. The cut is the weakest that the potential found among 26 flat and wavy ones.", "lab_check": "This sort missed its lab check, of clean boundaries in metals. The median of three of our higher-energy boundaries stood for a polycrystal. The energies were measured hot, and ours are at 0 K. Works of separation are unchecked.", "our_tests": "These are of samples from all our crystals. Of 62 boundaries searched again, about three times as long and from other seeds, 4 fell by 3 to 5% in energy and no other by over 1%. In 30, grains 1.7 times as thick changed the energy by 1.3% on average (at most 6.5%), and the excess volume by 0.03 Å (10% of its mean). Relaxing 13 again, with no symmetry and the program's own tolerances and test for saddles, left 12 within 0.5%, while one grain of the other transformed. On six, VASP's r²SCAN was within 3% of our DFT code's in the work of separation, and in the energy within 4%, or 0.003 J/m² for a twin of 0.02.", "doubts": ["Some of these results are doubtful; see the notes after them."], "geometry": {"relation": "The upper grain is the lower one turned by 180° about the boundary's normal.", "disorientation_deg": 60.8, "lower_grain's_directions": {"x": "[1-10]", "y": "[55-6]"}, "r²SCAN_lattice_constants_A": [3.845, 3.845, 3.845], "in_series": ["symmetric tilt about [1-10], at 80.6° (the tilt angle, which is 0° on (001))"]}, "boundary_energy_J_m2": {"r²SCAN": 1.444, "PBEsol": 1.533, "RPBE": 1.306}, "work_of_separation_J_m2": {"r²SCAN": 4.39, "PBEsol": 4.66, "RPBE": 3.54}, "agreement": "The methods agree on the sign of the boundary's energy, and span 16% of r²SCAN's value. The methods agree on the sign of the work of separation, and span 26% of r²SCAN's value.", "r²SCAN_form": {"about": "A bond joins atoms within 3.28 Å. An atom is disturbed if its nearest shells, of twelve or more atoms, lie, as a root mean square, over a tenth of the shortest bond from their places in either grain. A hole's radius is the distance from its middle to the nearest nucleus. Counts are for one boundary.", "excess_volume_A3_per_A2": 0.22, "repeat_in_coincidence_cells": 1, "repeat's_area_A2": 24.2, "the_boundary's_plane_is": "no mirror or glide plane", "disturbed_atoms_per_nm2": 37.1, "net_bonds_missing_per_nm2": 20.6, "bonds_cut_in_separation_per_nm2": 37.1, "shortest_distances_A": {"bicrystal": {"Ir–Ir": 2.59}, "bulk": {"Ir–Ir": 2.72}}, "roomiest_hole's_radius_A": {"bicrystal": 2.12, "bulk": 1.92}}, "r²SCAN_sites": {"about": "The 10 most disturbed of the boundary's unlike sites, and then the bulk's.", "columns": ["element", "height_over_the_boundary_A", "in_each_repeat", "bonds", "shortest_bond_A", "mean_bond_A", "voronoi_volume_A3", "bader_charge_e"], "rows": [["Ir", -0.56, 1, 10, 2.59, 2.64, 14.2, 0.01], ["Ir", 0.55, 1, 10, 2.64, 2.69, 15.3, 0.03], ["Ir", -1.39, 1, 11, 2.64, 2.69, 14.3, -0.04], ["Ir", 1.75, 1, 12, 2.6, 2.73, 14.3, -0.03], ["Ir", 1.29, 1, 11, 2.59, 2.68, 14.3, 0.01], ["Ir", -0.42, 1, 11, 2.67, 2.76, 15.6, 0.02], ["Ir", -1.99, 1, 11, 2.69, 2.72, 15.2, -0.02], ["Ir", 2.19, 1, 11, 2.64, 2.73, 15.2, 0.01], ["Ir", -2.77, 1, 11, 2.59, 2.67, 14.0, -0.03], ["Ir", -3.0, 1, 12, 2.66, 2.78, 15.1, -0.01], ["Ir", "bulk", null, 12, 2.72, 2.72, 14.2, 0.0]]}, "r²SCAN_structure": {"about": "The relaxed bicrystal, in Cartesian Å. One boundary lies at z = 11.94, and the other at about 0.", "cell": [[2.719, 0.0, 0.0], [-1.359, 8.914, 0.0], [0.0, 0.0, 23.886]], "atoms": ["Ir 0.00 0.88 0.55", "Ir 0.00 7.61 1.29", "Ir 1.36 5.23 1.75", "Ir 0.00 3.00 2.19", "Ir 1.36 0.77 2.88", "Ir 1.36 7.38 3.56", "Ir 0.00 5.10 4.11", "Ir 1.36 2.84 4.57", "Ir 0.00 0.55 5.24", "Ir 0.00 7.18 5.88", "Ir 1.36 4.91 6.49", "Ir 0.00 2.65 6.89", "Ir 1.36 0.35 7.58", "Ir 1.36 6.99 8.21", "Ir 0.00 4.76 8.95", "Ir 1.36 2.42 9.18", "Ir 0.00 0.22 9.95", "Ir 0.00 6.88 10.55", "Ir 0.00 2.50 11.38", "Ir 1.36 4.79 11.53", "Ir 1.36 8.04 12.49", "Ir 1.36 1.30 13.24", "Ir 0.00 3.69 13.69", "Ir 1.36 5.91 14.13", "Ir 0.00 8.14 14.82", "Ir 0.00 1.54 15.51", "Ir 1.36 3.81 16.06", "Ir 0.00 6.08 16.52", "Ir 1.36 8.37 17.19", "Ir 1.36 1.74 17.82", "Ir 0.00 4.00 18.43", "Ir 1.36 6.27 18.83", "Ir 0.00 8.57 19.52", "Ir 0.00 1.92 20.15", "Ir 1.36 4.15 20.89", "Ir 0.00 6.49 21.12", "Ir 1.36 8.69 21.90", "Ir 1.36 2.03 22.49", "Ir 1.36 6.42 23.33", "Ir 0.00 4.13 23.47"]}, "notes_on_the_results": {"doubts": ["The grains are distorted even in their middles (an atom's neighbours lie up to 0.13 Å from their places), so the two boundaries interact. "]}, "run_times": ["search for the boundary's low forms, on the learned potential NEP89 (in LAMMPS) and the learned potential PET-MAD, 4 runs: 731 to 1,063 s each on 16 vCPUs (AMD EPYC).", "r²SCAN relaxation of the bulk, in our DFT code (1 atoms): 14 s on 16 vCPUs (AMD EPYC).", "r²SCAN relaxation of one form of the boundary, with single points of it and of the perfect crystal, in our DFT code, 3 runs (40 to 42 atoms): 162 to 378 s each on 16 vCPUs (AMD EPYC, Intel Xeon).", "r²SCAN single points of the bicrystal and the perfect crystal, in our DFT code (40 atoms): 614 s on 16 vCPUs (AMD EPYC).", "search for the weakest cut, on the learned potential PET-MAD (40 atoms): 47 s on 16 vCPUs (Intel Xeon).", "r²SCAN relaxation and single point of the cleaved cell, in our DFT code (40 atoms): 634 s on 16 vCPUs (AMD EPYC).", "PBEsol relaxation of the bulk, in our DFT code (1 atoms): 16 s on 16 vCPUs (AMD EPYC).", "PBEsol single points of the bicrystal and the perfect crystal, in our DFT code (20 atoms): 248 s on 16 vCPUs (AMD EPYC).", "PBEsol single point of the cleaved cell, in our DFT code (40 atoms): 205 s on 16 vCPUs (AMD EPYC).", "RPBE relaxation of the bulk, in our DFT code (1 atoms): 12 s on 16 vCPUs (AMD EPYC).", "RPBE single points of the bicrystal and the perfect crystal, in our DFT code (20 atoms): 244 s on 16 vCPUs (AMD EPYC).", "RPBE single point of the cleaved cell, in our DFT code (40 atoms): 194 s on 16 vCPUs (AMD EPYC)."]}